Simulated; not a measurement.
{"formula": "ScAl3C3", "space_group": "P6_3/mmc", "property": "surface energy and band edges", "of": {"face": "(1 0 -1 2)", "termination": "half a plane of C, with Al at 0.23 Å beneath it as cut"}, "method": {"name": "r²SCAN on a slab, with HSE06 for the band edges that are marked so", "program": "dft", "known_error": "In our tests on ten faces, ionisation energies were on average 0.4 eV off in HSE06 and 0.8 in r²SCAN, and up to 1.1 and 1.7 too low (MgO), and seven faces' affinities 0.3 and 0.4 eV off on average, and up to 0.9 and 1.2; the surface energy is untested."}, "notes": ["The cut leaves half of one plane on each side, and a face that ends in a whole plane can have very different values.", "The cut breaks 10.1 Al–C (1.93 to 2.06 Å) and 10.1 Sc–C (2.42 Å) bonds per nm², for the two new faces together.", "The slab is bare and stoichiometric. A learned potential (PET-OMat) chose its cut and starting positions, from which r²SCAN relaxed it, with its middle held. A reconstruction may have been missed.", "The remaining notes are on the crystal's structure and ground state.", "In an intermetallic compound, boride, carbide or silicide of a transition metal, the gap in r²SCAN can be too wide as well as too narrow."], "structure": {"cell": {"a": 3.346, "c": 16.722}, "sites": [["Sc", "2a", 0, 0, 0], ["Al", "2c", "1/3", "2/3", 0.25], ["Al", "4f", "1/3", "2/3", 0.6295], ["C", "2d", "1/3", "2/3", 0.75], ["C", "4f", "1/3", "2/3", 0.0869]], "relaxed_in": "r²SCAN", "starting_structure": "a measured one from the Crystallography Open Database", "slab": {"atoms": 84, "thickness_A": 16.4, "surface_cell": {"a": 3.35, "b": 17.7, "gamma": 90.0}}}, "values": {"surface_energy_J_per_m2": 2.31, "ionisation_energy_eV": 4.31, "electron_affinity_eV": 4.02, "ionisation_energy_hse06_eV": 4.54, "electron_affinity_hse06_eV": 3.79, "gap_at_face_eV": 0.29, "tensile_surface_stress_averaged_over_directions_N_per_m": -1.4, "outer_atoms_move_out_from_slab_middle_A": {"C": -0.4}}, "ground_state": {"method": "r²SCAN", "program": "dft", "energy_above_hull_meV_per_atom": 0, "magnetic_order": "none"}, "notes_on_the_results": {"notes": ["Relaxing forms new Al–C bonds of 1.99 Å in place of severed ones."]}, "run_times": {"this_property": ["The learned potential PET-OMat, first guess at the structure, which DFT may not use (14 atoms): 16 s on 4 vCPUs (AMD EPYC).", "The learned potential PET-OMat, screening and relaxations of candidate slabs, 5 runs: from 2.2 min (at most 200 atoms, 1 face) to 6.9 min (at most 128 atoms, 13 faces) on 16 vCPUs (AMD EPYC), summing to 18 min.", "r²SCAN single point, 7 runs: from 9 s (14 atoms, 243 k-points) to 25 s (14 atoms, 234 k-points) on 4 vCPUs (AMD EPYC), summing to 2.4 min.", "r²SCAN single point, 13 runs: from 7 s (14 atoms, 1,156 k-points) to 3.5 min (84 atoms, 68 k-points, cell with vacuum) on 16 vCPUs (AMD EPYC), summing to 9.4 min.", "r²SCAN relaxation in a fixed cell, 7 runs (cell with vacuum): from 13 s (28 atoms, 77 k-points, 2 steps) to 44 s (56 atoms, 77 k-points, 5 steps) on 16 vCPUs (AMD EPYC), summing to 3.5 min.", "r²SCAN single point with band energies, 3 runs (cell with vacuum): from 52 s (84 atoms, 18 k-points, bands at 23 k-points) to 84 s (56 atoms, 170 k-points, bands at 37 k-points) on 16 vCPUs (AMD EPYC), summing to 3.4 min.", "r²SCAN single point with band energies, 2 runs (14 atoms, bands at 1 k-point): 6 s (128 k-points) and 6 s (162 k-points) on 4 vCPUs (AMD EPYC).", "HSE06 single point (14 atoms, 128 k-points): 13 s on 16 vCPUs (AMD EPYC).", "HSE06 single point, 3 runs (cell with vacuum): from 3.7 min (28 atoms, 24 k-points) to 9.1 min (56 atoms, 5 k-points) on 16 vCPUs (AMD EPYC), summing to 21 min.", "Together these used 15 vCPU-hours.", "These runs were for 5 cuts of its faces together."]}}